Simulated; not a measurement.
{"material": "Fm-3m Ni(111) on Fm-3m Co(111)", "family": "joints between two conductors", "design": {"substrate": "Co Fm-3m", "film": "Ni", "fit": 1}, "method": "One abrupt interface between two stoichiometric slabs in vacuum, at 0 K, with the film strained to the substrate. Indices are on the axes of each space group's standard setting. Each crystal was relaxed beforehand in r²SCAN+rVV10 in VASP. The learned potential PET-MAD ranked its faces and endings, and with D3 chose the arrangement, and but for magnetic metals and some other magnets set the film's thinning and inner displacements and each slab's far face, which DFT holds as they are. r²SCAN+rVV10 in our DFT code (PAW, 480 eV, dipole correction) relaxed up to 6 Å on each side of the interface, and the same atoms of each slab alone, for up to three pairs of endings. The values are those of the pair with the highest work of separation less the cost of its two cuts, which is the potential's less what the bare slabs gain in DFT.", "check_against_measurements": {"summary": "The works were compared with published values for 30 pairs. The 6 pairs of solid elements, whose values rest on estimated surface energies, were 0.27 J/m² off (root mean square), but the 24 of a metal on a carbide, nitride or boride, mostly measured as liquid drops and then raised by 28% (the median by which the solid metals' calculated surface energies exceed their liquids' measured surface tensions), were 1.3 J/m² too high on average, and their differences hardly beat predicting none (1.15 against 1.26 J/m²). The work functions of 41 faces, nearly all of elements, were 0.31 eV off, and 0.11 eV too low on average. Works between other compounds, and the distance, are unchecked. About a fifth of the library was added after this comparison: most of its magnets, ordered alloys and semimetals, every crystal of over 24 atoms, and those with Pr, Nd or a noble gas.", "properties": {"work of separation": {"bar": "missed, with an error in a change of 1.18 J/m², against a bar of 0.45 and 1.44 for predicting no change", "least_change_taken_as_resolved": "1.45 J/m²"}, "contact potential": {"bar": "missed, with an error in a change of 0.41 eV, against a bar of 0.30 and 0.82 for predicting no change", "least_change_taken_as_resolved": "0.45 eV"}}}, "warnings": ["Nothing tests how far the two crystals would react in time, or whether this interface could be grown. Other faces, endings or oxygen contents can give very different values."], "substrate": {"formula": "Co", "space_group": "Fm-3m", "lattice_lengths_A": [3.502, 3.502, 3.502], "face": "(111)", "cells_in_the_ending": 1, "outer_planes_before_relaxing": "Co, Co at 2.0 Å", "bare_work_function_eV": 5.19}, "film": {"formula": "Ni", "space_group": "Fm-3m", "lattice_lengths_A": [3.469, 3.469, 3.469], "face": "(111)", "cells_in_the_ending": 1, "outer_planes_before_relaxing": "Ni, Ni at 2.0 Å", "note": "The lattice lengths are the unstrained crystal's, and the bare levels the strained film's.", "bare_work_function_eV": 4.92}, "fit": "1 cell of Ni(111) on 1 of Co(111), with [01-1] along [10-1], in 5.3 Å² and 12 atoms; the film is strained by +1.0% and +1.0% in the plane and −1.1% along its normal", "values": {"work_of_separation_J_per_m2": 5.12, "shortest_distance_across_A": 2.45, "contact_potential_eV": -0.27}, "standard_errors": {}, "definitions": {"work_of_separation_J_per_m2": "The energy to part the interface into two relaxed slabs, with the film still strained.", "shortest_distance_across_A": "The shortest distance between an atom of the substrate and one of the film.", "contact_potential_eV": "The film's work function less the substrate's, on the bare faces that join."}, "search": ["the learned potential PET-MAD, with D3's dispersion, relaxed 32 placings, and has a work of separation of 5.44 J/m² for this one", "the potential has no spin, and was given Ni in place of Co", "in the search, ferromagnetic Co kept its bulk's structure throughout", "in the search, ferromagnetic Ni kept its bulk's structure throughout"], "other_endings": [], "bonding": "shortest distance across 2.45 Å (Ni–Co, the film's atom first); contacts within 1.17 times their covalent radii and 0.7 Å of both atoms' shortest: Ni–Co 56.5 per nm² at 2.45–2.46 Å", "structure": {"cell_A": [[2.476, 0.0, 0.0], [-1.238, 2.145, 0.0], [0.0, 0.0, 35.84]], "symbols": "Co Co Co Co Co Co Ni Ni Ni Ni Ni Ni", "substrate_atoms": 6, "positions_from_the_learned_potential_A": [[1.24, 0.71, 6.93], [0.0, 1.43, 8.95], [0.0, 0.0, 10.97], [1.24, 0.71, 12.99], [-0.0, 1.43, 15.02], [0.0, 0.0, 17.04], [1.23, 2.14, 28.91], [-0.01, 1.43, 26.93], [1.23, 0.71, 24.95], [1.23, 2.14, 22.97], [-0.01, 1.43, 20.98], [1.23, 0.71, 19.0]], "relaxed_positions_A": [[1.24, 0.71, 6.93], [0.0, 1.43, 8.95], [0.0, 0.0, 10.97], [1.24, 0.72, 12.99], [0.0, 1.43, 15.01], [-0.0, -0.0, 17.0], [1.22, 2.14, 28.93], [-0.02, 1.43, 26.95], [1.22, 0.71, 24.97], [1.23, 2.14, 22.98], [-0.01, 1.43, 21.0], [1.23, 0.71, 19.0]], "largest_force_eV_per_A": 0.036}, "run_times": ["structure search with the learned potential PET-MAD and D3 (12 atoms): 42 s on 16 vCPUs (AMD EPYC).", "r²SCAN+rVV10 relaxation of a slab in our DFT code, 3 runs (6 to 12 atoms): 32 to 56 s each on 16 vCPUs (AMD EPYC, Intel Xeon).", "r²SCAN+rVV10 single point of a slab in our DFT code, 3 runs (6 to 12 atoms): 14 to 84 s each on 16 vCPUs (AMD EPYC)."]}